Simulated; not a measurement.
{"formula": "Ga2O3", "space_group": "C2/m", "property": "point defect", "of": {"defect": "As on Ga's site", "site": ["Ga", "4i", 0.3413, 0, 0.1855]}, "method": {"name": "HSE06 supercell at one k-point, with the atoms relaxed from where r²SCAN left them after a search in PBEsol, and corrected for its size, with r²SCAN's changes of energy in a larger supercell of 160 atoms", "program": "VASP 6.6.1, with our DFT code for the band gap and the permittivities, and pydefect 0.10.1 for the correction", "known_error": "This sort of defect wasn't checked systematically, but donors' levels deeper than 0.1 eV were 0.3 eV from measured ones on average, and anion vacancies' 0.5 eV; those tests had no larger supercell and no relaxation in the hybrid. This method failed a later check on impurities of many sorts, though it would have passed without the cases in Ge. It missed 11 of 52 measured levels, and we allowed at most a fifth. With each missed one put at a band edge, it was off by 17% of the gap on average, and a guess of mid-gap by 24%. That leaves out 54 more, which it hadn't settled or hadn't been run for. Of the 33 in hosts other than Ge it missed 2, and was off by 9%, against that guess's 24%."}, "notes": ["Only the nearest neighbours are listed, so longer bonds may be left out. An element's sites are numbered in the order in which the structure lists them.", "The remaining notes are on the crystal's structure and ground state.", "The gap in r²SCAN is typically 20 to 30% too narrow, by our tests."], "caution": "Some of these results are doubtful; see the notes after them.", "values": {"host_band_gap_eV": 4.21, "stable_charges": [2, 0], "further_charges_may_be_stable": true, "transition_levels": [{"charges": "+2/0", "above_valence_band_eV": 2.91, "below_conduction_band_eV": 1.3}]}, "structure": {"cell": {"a": 12.255, "b": 3.039, "c": 5.808, "beta": 103.81}, "sites": [["Ga", "4i", 0.0905, 0, 0.2948], ["Ga", "4i", 0.3413, 0, 0.1855], ["O", "4i", 0.1642, 0, 0.6092], ["O", "4i", 0.1733, 0, 0.0635], ["O", "4i", 0.4963, 0, 0.7562]], "relaxed_in": "r²SCAN", "starting_structure": "a measured one from the Crystallography Open Database"}, "ground_state": {"method": "r²SCAN", "program": "our DFT code", "energy_above_hull_meV_per_atom": 0, "magnetic_order": "none"}, "notes_on_the_results": {"notes": ["Charges from +2 to 0 were calculated, in a supercell of 80 atoms whose images lie 9.5 Å apart. There, at one mean-value k-point, away from Γ, VASP relaxed 30 defect structures with PBEsol, and then, with r²SCAN, the best at each charge that the defect held. A relaxation stops, often at its first step in the second functional, once it is predicted to gain under 4 meV more in the first or 8 meV in the second, and that gain is counted. One that runs out of steps may have up to 50 meV left. The size correction (after Kumagai and Oba) uses a static permittivity of 10.0 to 12.4 by axis. Each of two sites of Ga had its own search through the charges. The numbers here are for the site Ga2, on which the defect costs least in r²SCAN, to within 0.05 eV, at a charge of 0.", "VASP then relaxed the perfect cell and three of the defect's structures in HSE06, on the same lattice. The perfect cell's atoms moved by up to 0.01 Å, which gained 0.03 eV, and the defect's structures were given the same moves beforehand. The valence-band top is the perfect cell's highest level, moved by r²SCAN's step from its k-point to the true top. The gap of 4.21 eV is HSE06's by our DFT code on r²SCAN's structure, plus the 0.03 eV by which relaxing widened it at the cell's k-point.", "With r²SCAN, VASP also relaxed the states that are stable or nearly so in a larger supercell, of 160 atoms whose images lie 12.2 Å apart, and corrected them likewise. That changed their energies by −0.02 eV at +2, −0.02 eV at +1 and −0.04 eV at 0. HSE06 wasn't run in that cell, and its energies at those charges are given the same changes.", "As the Fermi level rises through the gap, the defect's charge goes from +2 to 0. (+2/0) lies 2.91 eV above the valence-band top and 1.30 eV below the conduction-band bottom. It takes more than one electron at once (negative U), and there the charge +1 lies 0.27 eV higher. No negative state was found to be stable in the gap.", "Counting from the valence-band top, the study from r²SCAN's energies, in HSE06's gap of 4.18 eV on r²SCAN's structure, has (+2/0) at 2.86 eV.", "At a charge of +2, it has 6 O at 1.82 to 1.91 Å, where Ga had 6 O at 1.94 to 2.08 Å. At a charge of 0, it has 4 O at 1.88 to 2.20 Å, where Ga had 6 O at 1.94 to 2.08 Å (of which 2 O are now 2.38 Å away).", "The defect's own relaxation in HSE06 gained 0.03 eV at +2, 0.03 eV at +1 and 0.07 eV at 0.", "The following capture's numbers are only for information, and aren't settled, since one of its two states isn't counted as stable. At a charge of 0 the defect can capture a hole from the valence-band top, which frees 2.64 eV. The atoms then move, by 2.1 amu^½ Å in mass-weighted distance, and give 1.18 eV to phonons, so the emission peaks at 1.45 eV. Of that relaxation, 0.36 eV is the correction for the cell's size, mostly for the ions' polarisation beyond it. The motion and its forces are only those within the cell. By the forces that set off that motion, the phonons' mean energy is 67 meV, and so the Huang–Rhys factor is 18. That makes the band 0.66 eV wide at half its height in the cold, and 0.71 eV at 300 K. The two states' parabolas cross 0.45 eV up, which is the classical barrier to capture without light. Any error in HSE06's gap passes into these energies. This capture is at the level (+1/0), 2.64 eV above the valence-band top and 1.57 eV below the conduction-band bottom. That isn't among the levels above, since the state at a charge of +1 misses being stable by 0.27 eV where it comes nearest. In that state, with one unpaired electron, it has 6 O at 1.88 to 2.13 Å, where Ga had 6 O at 1.94 to 2.08 Å.", "No run was made at a negative charge, since the search stops where PBEsol shows no level of the defect's own for more electrons, so such a state isn't ruled out.", "The levels on the other site are only for information, and are from r²SCAN's energies in the first supercell, counted from HSE06's valence-band top. On Ga1 it costs 0.38 eV less in mid-gap, and has (+2/0) at 3.14 eV.", "HSE06 often makes so wide a gap too narrow, by a few tenths of an eV or, in the widest, by over 2 eV, so levels may lie further from one edge or both than is given, and one just inside the true gap may be missed.", "The functionals r²SCAN, HSE06 and DD-RSH-CAM agree that this defect can turn positive (a donor level), and that it is stable at a charge of +2 and 0. A level counts here however deep it is, and needn't dope the crystal. Further charges may be stable in each. The one level that can be compared is (+2/0): r²SCAN, HSE06 and DD-RSH-CAM put it 68%, 69% and 71% of the way up their gaps, and differ by 3% of the gap. These results aren't independent: each hybrid starts from r²SCAN's structures and spins and tries no other charge, and r²SCAN takes HSE06's band edges.", "Across a series of dopants on Ga's site in this crystal, r²SCAN and HSE06 agree on the trend of the levels that both give as values. Among 8 dopants, 25 pairs of those levels have the same charges and lie at least 5% of the gap apart in some functional, and both put 25 of these pairs in the same order. That leaves out any level that one of them doesn't settle, on which they may agree less. On whether a dopant can turn positive, negative, both or neither anywhere in the gap, they agree for 9 of the 10 whose stable charges both give. DD-RSH-CAM has too few of those levels to be compared."]}, "run_times": {"this_property": ["Our DFT code, r²SCAN single point (10 atoms, 96 k-points): 14 s on 4 vCPUs (Intel Xeon).", "Our DFT code, HSE06 single point with band energies (10 atoms, 72 k-points, bands at 5 k-points): 32 s on 16 vCPUs (Intel Xeon).", "Our DFT code, r²SCAN single point with band energies (10 atoms, 200 k-points, bands at 4 k-points): 5 s on 4 vCPUs (Intel Xeon).", "Our DFT code, r²SCAN DFPT Γ-point phonons, permittivity and Born charges with their ground state (10 atoms, 96 k-points, further k-points of its own for the field's response): 20 s on 16 vCPUs (Intel Xeon).", "pydefect, finite-size charge corrections, 22 runs: 1 to 5 s each on 4 vCPUs (AMD EPYC), summing to 63 s.", "Its runs, timed or not, include those on the perfect crystal, and the semilocal search for the defect's structures."]}}